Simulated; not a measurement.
{"material": "amorphous Si₅₈H₄₂ at 1.839 g/cm³", "nominal_atomic_percent": {"H": 42.0, "Si": 58.0}, "how_its_cells_were_made": "Learned potentials (NEPs) cooled 6 melts of about 143 atoms (starting temperature 2100 to 2500 K) at 4.6 to 22 K/ps, at the stated density. Of several coolings of each, the amorphous one of lowest energy was annealed by the learned potential PET-MAD. The amorphous ones were 6 from NEP89. VASP, in r²SCAN+rVV10 without spin, then relaxed each glass's atoms at 0 K. Springs hindered gas molecules from forming while it was hot. The density is an input. So fast a quench leaves far more dangling bonds than a real film has, and the composition may really crystallise or unmix.", "cell": "Number 1 of 6. One cell's values scatter about the glass's.", "atoms_in_the_cell": {"H": 60, "Si": 83}, "structure": {"method": "A learned potential's quench, last relaxed in r²SCAN+rVV10 by our DFT code.", "cubic_cell_side_angstrom": 12.926, "positions_angstrom": {"H": [[8.31, 4.5, 0.12], [1.25, 8.84, 12.19], [5.32, 10.96, 4.4], [1.6, 7.11, 4.48], [2.45, 6.77, 11.54], [8.03, 11.25, 3.03], [5.72, 0.83, 1.87], [3.11, 7.24, 0.79], [6.64, 2.69, 5.89], [0.46, 11.8, 0.57], [6.68, 6.59, 0.98], [2.75, 4.16, 11.73], [1.69, 8.62, 6.41], [9.17, 9.77, 1.09], [8.33, 4.12, 2.23], [4.6, 4.31, 7.64], [4.64, 10.96, 12.78], [8.73, 2.36, 12.59], [5.94, 4.16, 2.38], [2.12, 4.42, 9.28], [0.49, 8.32, 2.13], [8.87, 10.6, 5.36], [11.06, 4.57, 3.47], [7.11, 5.39, 7.57], [8.12, 1.06, 6.56], [7.22, 8.81, 1.59], [4.9, 6.11, 1.92], [7.49, 0.47, 10.92], [4.83, 8.83, 1.35], [7.16, 12.43, 4.95], [6.05, 12.92, 12.75], [11.33, 2.94, 1.55], [2.56, 5.39, 1.79], [5.92, 12.31, 6.24], [10.13, 5.61, 1.3], [9.08, 6.59, 3.25], [4.71, 3.76, 5.32], [8.92, 3.05, 5.26], [0.23, 3.82, 12.29], [4.4, 0.2, 11.5], [12.59, 6.85, 0.57], [7.12, 4.12, 8.86], [9.61, 5.48, 11.82], [5.62, 2.16, 7.56], [6.71, 8.32, 4.59], [3.96, 3.21, 2.43], [4.77, 11.46, 2.14], [10.69, 7.86, 1.99], [11.05, 10.1, 3.67], [9.86, 2.46, 3.39], [11.15, 9.44, 9.04], [9.37, 0.0, 4.13], [3.92, 4.86, 3.68], [6.95, 5.86, 11.6], [5.8, 5.88, 9.16], [12.82, 5.95, 2.61], [6.82, 10.92, 0.9], [3.0, 12.69, 1.19], [5.11, 2.45, 0.39], [5.01, 1.28, 4.74]], "Si": [[11.65, 1.95, 10.16], [2.98, 7.59, 4.13], [9.87, 2.61, 8.85], [4.2, 6.96, 6.06], [12.6, 11.33, 10.72], [9.95, 5.7, 6.73], [6.66, 1.59, 10.42], [11.1, 3.77, 7.2], [1.7, 10.02, 5.89], [9.44, 0.93, 7.23], [8.48, 7.78, 9.46], [7.16, 3.47, 2.87], [2.98, 0.64, 11.42], [7.68, 5.66, 6.22], [12.27, 11.75, 8.36], [12.43, 3.94, 10.98], [6.47, 7.61, 5.89], [2.89, 11.5, 7.2], [4.31, 9.09, 9.37], [10.88, 5.67, 11.08], [3.31, 7.32, 8.2], [9.59, 6.87, 1.87], [1.32, 8.43, 8.94], [7.39, 4.47, 11.89], [2.53, 9.86, 3.74], [7.11, 1.22, 2.24], [1.2, 7.03, 10.77], [5.16, 12.07, 7.5], [0.87, 9.77, 2.1], [9.96, 9.42, 10.21], [1.03, 3.28, 4.14], [9.34, 9.97, 6.63], [5.25, 1.19, 8.63], [2.39, 1.07, 0.76], [3.85, 3.9, 10.75], [12.07, 0.24, 2.82], [11.93, 8.18, 8.3], [11.43, 8.94, 6.18], [3.86, 8.43, 0.3], [2.14, 0.47, 6.0], [2.45, 10.47, 9.27], [12.26, 7.27, 12.1], [7.97, 3.43, 9.87], [4.03, 4.64, 6.31], [0.15, 1.11, 4.75], [9.05, 11.55, 10.31], [2.8, 2.35, 2.74], [1.92, 11.48, 11.27], [11.42, 1.68, 6.28], [4.94, 7.82, 11.23], [12.67, 1.14, 8.22], [7.54, 3.6, 5.14], [10.51, 1.86, 2.19], [10.36, 6.5, 8.94], [12.55, 11.02, 6.09], [3.64, 5.91, 2.68], [7.24, 8.27, 11.41], [11.77, 0.32, 11.78], [0.83, 5.13, 9.5], [9.74, 12.41, 12.38], [3.25, 2.0, 9.5], [0.21, 0.34, 0.75], [6.1, 10.32, 8.68], [7.52, 8.86, 7.59], [7.98, 12.56, 3.73], [11.84, 6.62, 5.69], [3.7, 0.72, 4.26], [6.04, 11.45, 12.68], [7.68, 7.68, 0.75], [11.73, 10.87, 2.58], [5.61, 2.97, 12.01], [4.45, 5.99, 9.82], [11.53, 9.47, 11.88], [8.81, 1.23, 0.65], [4.23, 11.45, 3.52], [0.08, 5.21, 7.28], [7.04, 10.56, 10.79], [1.79, 3.96, 6.29], [2.05, 9.86, 0.03], [12.4, 5.14, 3.79], [1.81, 2.05, 7.66], [10.37, 10.54, 0.68], [9.9, 11.78, 8.12]]}}, "density": {"method": "It's an input.", "g_per_cm3": 1.84}, "pressure": {"method": "The static pressure at that density, in r²SCAN+rVV10 by our DFT code.", "known_error": "It was within 1.5 GPa of VASP's in 19 films. It depends on the quench, and isn't a prediction of a deposited film's stress.", "gpa": 1.9}, "thermal_conductivity": {"method": "Calculated by the harmonic theory of Allen and Feldman, in r²SCAN+rVV10 without spin, by our plane-wave PAW DFT code. That relaxed the cell's atoms again at its volume, to 0.003 eV/Å, and found its force constants by perturbation theory, at 500 eV and the k-point (¼, ¼, ¼). They were interpolated to 4×4×4 wavevectors, with the long-ranged forces of the Born charges. A mode's diffusivity sums its couplings to the others by the heat flux, and we gave that sum's delta function a Gaussian's standard deviation of 1.1 meV, which is four spacings of the lower half of the modes. The modes have Bose–Einstein statistics, and the structure is frozen at every temperature. Anharmonicity, the long free paths of sound waves, any electrons' heat and a film's interfaces are left out.", "known_error": "It failed its check, and can read far too low. For 17 films of silicon nitride, silicon and carbon at room temperature, it gave a median 0.7 of the measured value, and 0.4 to 1.0 for eight in ten. It told them apart no better than one constant does. Hydrogenated silicon came out at a third of the measured value, and a bulk diamond-like carbon at under a tenth. Three carbon films read 0.8 to 1.5 at room temperature, and 0.4 to 0.9 at 100 K.", "at_300_k_w_per_m_k": 0.458, "along_x_y_and_z_at_300_k_w_per_m_k": [0.421, 0.503, 0.451], "by_temperature_w_per_m_k": {"100 K": 0.286, "150 K": 0.36, "200 K": 0.406, "250 K": 0.437, "300 K": 0.458, "400 K": 0.484, "500 K": 0.497, "600 K": 0.505}}, "dielectric_response": {"method": "Perturbation theory in r²SCAN+rVV10 by our DFT code, on a shifted 2×2×2 mesh, with the ions' part from the harmonic modes at Γ. One soft mode can dominate that part in a cell.", "known_error": "These weren't checked against measurements, and defect levels in a quenched cell's gap can inflate them. In 16 cells the electronic constant was a median 7% above that of a method in VASP, and the static one 11%.", "electronic_dielectric_constant": 8.33, "static_dielectric_constant": 9.57, "mean_born_charges_e": {"H": -0.54, "Si": 0.39}}, "run_times": ["r²SCAN+rVV10 relaxation, perturbation theory with a field and Allen–Feldman sums in our DFT code (143 atoms): 2,037 s on 16 vCPUs (AMD EPYC)."]}